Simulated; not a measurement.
{"formula": "C10H6Br4Cl2CoN2", "space_group": "P-4b2", "property": "electric field gradients and quadrupole couplings", "method": {"name": "r²SCAN+rVV10", "program": "dft", "known_error": "In our tests on 74 crystals, none a known magnet or with a U, 83 quadrupole couplings lay typically 10% from the measured ones, but small ones can be far off, and in four salts with nearly degenerate d orbitals Fe's Mössbauer splittings were mostly 1.6 to 3 times too large."}, "notes": ["The gradients are for atoms at rest. Vzz is the tensor's principal value of largest size. A coupling is the size of eQVzz/h, for the isotope's tabulated quadrupole moment Q (Stone, IAEA, INDC(NDS)-0833, 2021). A site's number counts its element's sites in the structure's order.", "The gradients are those of the magnetic state, whose order, uneven filling of the orbitals or slight distortion can give a site a gradient or an asymmetry that the structure's symmetry forbids. Where it makes a site's atoms differ, the largest is given. An NQR line leaves out the hyperfine field of that order, which would split it.", "Our tests had no ²H, and no ¹⁴N in a molecule. Where water or a CH₃, NH₃ or NH₄ group turns, a measured coupling is an average, and can be far smaller.", "The remaining notes are on the crystal's structure and ground state.", "Without a U, the gap in r²SCAN+rVV10 of a compound with moments on an open d shell can be several times too narrow.", "r²SCAN+rVV10 can choose the wrong magnetic order, or give one to a crystal that really has none."], "caution": "Some of these results are doubtful; see the notes after them.", "structure": {"cell": {"a": 13.712, "c": 3.686}, "sites": [["Co", "2c", 0, 0.5, 0], ["C", "4g", 0.2445, 0.7445, 0], ["C", "8i", 0.0908, 0.298, 0.1132], ["C", "8i", 0.1616, 0.2258, 0.1199], ["N", "4g", 0.3886, 0.8886, 0], ["H", "4g", 0.1887, 0.6887, 0], ["H", "8i", 0.0171, 0.2843, 0.2037], ["Br", "8i", 0.1003, 0.8696, 0.7038], ["Cl", "4h", 0.0845, 0.5845, 0.5]], "relaxed_in": "r²SCAN+rVV10", "starting_structure": "a measured one from the Crystallography Open Database"}, "values": {"sites": {"Co": {"Vzz_1e21_V_per_m2": 10.7, "asymmetry": 0.49, "isotope": "59Co", "quadrupole_coupling_size_MHz": 109, "highest_NQR_line_MHz": 22.7}, "C1": {"Vzz_1e21_V_per_m2": 3.24, "asymmetry": 0.3}, "C2": {"Vzz_1e21_V_per_m2": -2.68, "asymmetry": 0.95}, "C3": {"Vzz_1e21_V_per_m2": -3.17, "asymmetry": 0.46}, "N": {"Vzz_1e21_V_per_m2": -6.73, "asymmetry": 0.19, "isotope": "14N", "quadrupole_coupling_size_MHz": 3.33, "highest_NQR_line_MHz": 2.65}, "H1": {"Vzz_1e21_V_per_m2": 2.76, "asymmetry": 0.07, "isotope": "2H", "quadrupole_coupling_size_MHz": 0.191, "highest_NQR_line_MHz": 0.146}, "H2": {"Vzz_1e21_V_per_m2": 2.77, "asymmetry": 0.09, "isotope": "2H", "quadrupole_coupling_size_MHz": 0.191, "highest_NQR_line_MHz": 0.148}, "Br": {"Vzz_1e21_V_per_m2": 77.6, "asymmetry": 0.04, "isotope": "79Br", "quadrupole_coupling_size_MHz": 579, "highest_NQR_line_MHz": 290}, "Cl": {"Vzz_1e21_V_per_m2": -8.2, "asymmetry": 0.65, "Vzz_axis": "at right angles to c", "isotope": "35Cl", "quadrupole_coupling_size_MHz": 16.2, "highest_NQR_line_MHz": 8.65}}}, "ground_state": {"method": "r²SCAN+rVV10", "program": "dft", "energy_above_hull_meV_per_atom": 264, "magnetic_order": "antiferromagnetic"}, "notes_on_the_results": {"notes": ["By Löwdin's projections, Cl's p orbital along the axis of Vzz holds 1.95 electrons, and the two across it 1.85 each on average. These counts move charge from anions to cations, so they compare only between sites with like neighbours, and to about 0.03 electron. In our tests an imbalance of under 0.2 electron followed the gradient poorly.", "Where the asymmetry is near 1, Vzz's sign and axis say little.", "The remaining notes are on the crystal's structure and ground state.", "In its magnetic order, a distortion strains the crystal by up to 0.3% and shifts atoms by up to 0.03 Å, which is averaged out in the structure that is given."]}, "run_times": {"this_property": ["r²SCAN+rVV10 single point with electric field gradients (100 atoms, 45 k-points, spin-polarised): 7.5 min on 16 vCPUs (AMD EPYC).", "r²SCAN+rVV10 single point (100 atoms, 45 k-points, spin-polarised): 8.5 min on 16 vCPUs (AMD EPYC).", "Together these used 4.3 vCPU-hours."]}}